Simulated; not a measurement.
{"formula": "Y4PtCu3", "space_group": "Pmm2", "property": "electric field gradients and quadrupole couplings", "method": {"name": "r²SCAN", "program": "dft", "known_error": "These runs use's own PAW data, which differ from the ground state's."}, "notes": ["The gradients are for atoms at rest. Vzz is the tensor's principal value of largest size. A coupling is the size of eQVzz/h, for the isotope's tabulated quadrupole moment Q (Stone, IAEA, INDC(NDS)-0833, 2021). A site's number counts its element's sites in the structure's order.", "Spin–orbit coupling is left out, which can move the gradients at and beside Pt. In our tests it moved some heavy elements' by next to nothing, and Bi's in Bi₂Se₃ by over half.", "We haven't compared a gradient at Pt with measurement, so the known error doesn't cover it."], "caution": "Some of these results are doubtful; see the notes after them.", "structure": {"cell": {"a": 3.774, "b": 4.459, "c": 10.334}, "sites": [["Y", "1a", 0, 0, 0], ["Y", "1b", 0, 0.5, 0.2786], ["Y", "1c", 0.5, 0, 0.5029], ["Y", "1d", 0.5, 0.5, 0.7785], ["Pt", "1a", 0, 0, 0.7179], ["Cu", "1b", 0, 0.5, 0.5628], ["Cu", "1c", 0.5, 0, 0.2094], ["Cu", "1d", 0.5, 0.5, 0.0703]], "relaxed_in": "r²SCAN", "starting_structure": "a calculated one from the Alexandria database"}, "values": {"sites": {"Y1": {"Vzz_1e21_V_per_m2": 0.83, "asymmetry": 0.79}, "Y2": {"Vzz_1e21_V_per_m2": 2.35, "asymmetry": 0.74}, "Y3": {"Vzz_1e21_V_per_m2": -0.74, "asymmetry": 0.96}, "Y4": {"Vzz_1e21_V_per_m2": 5.34, "asymmetry": 0.14}, "Pt": {"Vzz_1e21_V_per_m2": -21.2, "asymmetry": 0.45, "Vzz_axis": "along b"}, "Cu1": {"Vzz_1e21_V_per_m2": -4.01, "asymmetry": 0.32, "isotope": "63Cu", "quadrupole_coupling_size_MHz": 21.3, "highest_NQR_line_MHz": 10.8}, "Cu2": {"Vzz_1e21_V_per_m2": -4.82, "asymmetry": 0.37, "isotope": "63Cu", "quadrupole_coupling_size_MHz": 25.6, "highest_NQR_line_MHz": 13.1}, "Cu3": {"Vzz_1e21_V_per_m2": -4.96, "asymmetry": 0.41, "isotope": "63Cu", "quadrupole_coupling_size_MHz": 26.4, "highest_NQR_line_MHz": 13.6}}}, "ground_state": {"method": "r²SCAN", "program": "dft", "energy_above_hull_meV_per_atom": 8, "magnetic_order": "none"}, "notes_on_the_results": {"notes": ["By Löwdin's projections in the DFT code, Pt's d orbitals hold 9.05 electrons, and dxy + dx²−y² − (dxz + dyz)/2 − dz² is +0.01, with z along the axis of Vzz. These counts move charge from anions to cations, so they compare only between sites with like neighbours, and to about 0.03 electron. A positive imbalance makes Vzz more positive, but uneven p orbitals, which aren't counted, often outweigh it.", "The gradient at Pt is what is left of large parts that cancel.", "At Y1, Y2, Y3, Y4, Cu1, Cu2 and Cu3, a coarser mesh of k-points may change the gradient by up to a quarter, or by 0.04 × 10²¹ V/m² where it is small.", "Where the asymmetry is near 1, Vzz's sign and axis say little."]}, "run_times": {"this_property": ["r²SCAN single point with electric field gradients (8 atoms, 2,340 k-points): 5.2 min on 4 vCPUs (Intel Xeon).", "r²SCAN single point with electric field gradients on a coarser k-mesh as a check (8 atoms, 1,120 k-points): 4.8 min on 4 vCPUs (Intel Xeon).", "r²SCAN single point (8 atoms, 504 k-points): 66 s on 4 vCPUs (AMD EPYC).", "Together these used 44 vCPU-minutes."]}}